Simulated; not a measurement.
{"formula": "Na3Si3N5", "space_group": "P-1", "property": "spin–orbit splittings at the band edges", "method": {"name": "r²SCAN with spin–orbit coupling", "program": "dft", "known_error": "In our tests on 11 semiconductors with no atom heavier than tellurium, r²SCAN's split-off energies were typically 5% under the measured ones (in Carrier and Wei, arXiv:cond-mat/0403409), while its gaps are usually too narrow, and its spin splittings have had only one test against measurement (Sakano et al., arXiv:1205.3005)."}, "notes": ["The bands, and so the gap, were made self-consistent with spin–orbit coupling, with no atom moved.", "The crystal has an inversion, which with time reversal keeps every level twofold, so no band's spins are split.", "Coordinates of k are in the reciprocal axes of the conventional cell.", "The remaining notes are on the crystal's structure and ground state.", "The gap in r²SCAN is typically 20 to 30% too narrow, by our tests."], "structure": {"cell": {"a": 5.314, "b": 6.717, "c": 7.907, "alpha": 108.32, "beta": 97.86, "gamma": 97.75}, "sites": [["Na", "2i", 0.1482, 0.3345, 0.3953], ["Na", "2i", 0.1551, 0.1182, 0.7185], ["Na", "2i", 0.3346, 0.9299, 0.1194], ["Si", "2i", 0.1927, 0.4559, 0.084], ["Si", "2i", 0.3994, 0.6121, 0.7879], ["Si", "2i", 0.4187, 0.8185, 0.4784], ["N", "2i", 0.1377, 0.5509, 0.8976], ["N", "2i", 0.2771, 0.0156, 0.4251], ["N", "2i", 0.2947, 0.7038, 0.6225], ["N", "2i", 0.3334, 0.2374, 0.0445], ["N", "2i", 0.4309, 0.6104, 0.2747]], "relaxed_in": "r²SCAN", "starting_structure": "a calculated one from the Materials Project"}, "values": {"r²SCAN_gap_without_the_coupling_eV": 3.47, "r²SCAN_gap_with_the_coupling_eV": 3.47, "valence_top_at": "near k = (−0.19, 0.38, 0.19)", "conduction_bottom_at": "Γ", "valence_spin_splitting_meV": 0, "valence_spin_splitting_coefficient_α_eV_Å": 0, "conduction_spin_splitting_meV": 0, "conduction_spin_splitting_coefficient_α_eV_Å": 0}, "ground_state": {"method": "r²SCAN", "program": "dft", "energy_above_hull_meV_per_atom": 55, "magnetic_order": "none"}, "notes_on_the_results": {"notes": ["Without the coupling, neither edge is a threefold level that lies clear of the other bands, so no split-off energy is given."]}, "run_times": {"this_property": ["r²SCAN+SOC single point with band energies (22 atoms, 45 k-points, with a search for the band edges over many further k-points): 23 s on 16 vCPUs (Intel Xeon)."]}}